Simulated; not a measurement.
{"title": "HF breaking the Si–O back bond of (*NH)₂(*O)SiF, on amorphous Si₂N₂O with 1.7 NH₂, 3.4 OH and 3.4 NH per nm², at site 1", "sort": "cleavage of a back bond", "process": "chemical etching, by neutral molecules or atoms in a vacuum, with no ions, light or solvent", "equation": "(*NH)₂(*O)SiF + HF(g) → (*NH)₂SiF₂ + *OH", "notation": "A star marks an atom that is bound to the rest of the solid, a dot a dangling bond, and (g) one molecule or atom in the gas.", "surface": "amorphous Si₂N₂O with 1.7 NH₂, 3.4 OH and 3.4 NH per nm². On the reacting Si atom, F took the place of OH. The values are those of this slab's site 1 alone, and a glass's other sites can differ widely, even with the same formula.", "molecules": ["HF, hydrogen fluoride"], "series": [{"series": "A molecule breaks one of a surface atom's bonds (the proton's relay: none; the surface: amorphous Si₂N₂O with 1.7 NH₂, 3.4 OH and 3.4 NH per nm²; the site: 1; the bond: to *O (a back bond); the atom's end groups: F; the atom's bonds to the solid: 3)", "what_changes": "the etchant", "here": "HF"}, {"series": "A molecule breaks one of a surface atom's bonds (the etchant: HF; the surface: amorphous Si₂N₂O with 1.7 NH₂, 3.4 OH and 3.4 NH per nm²; the site: 1; the bond: to *O (a back bond); the atom's end groups: F; the atom's bonds to the solid: 3)", "what_changes": "the proton's relay", "here": "none"}, {"series": "A molecule breaks one of a surface atom's bonds (the etchant: HF; the proton's relay: none; the surface: amorphous Si₂N₂O with 1.7 NH₂, 3.4 OH and 3.4 NH per nm²; the site: 1; the atom's end groups: F; the atom's bonds to the solid: 3; the kind of bond: one to the solid)", "what_changes": "the bond", "here": "to *O (a back bond)"}, {"series": "A molecule breaks one of a surface atom's bonds (the etchant: HF; the proton's relay: none; the surface: amorphous Si₂N₂O with 1.7 NH₂, 3.4 OH and 3.4 NH per nm²; the site: 1; the bond: to *O (a back bond); the atom's bonds to the solid: 3)", "what_changes": "the atom's end groups", "here": "F"}, {"series": "A molecule breaks one of a surface atom's bonds (the etchant: HF; the proton's relay: none; the atom's end groups: F; the atom's bonds to the solid: 3; the kind of bond: one to the solid)", "what_changes": "the surface and its site, and where an atom has unlike bonds the one that breaks", "here": "amorphous Si₂N₂O with 1.7 NH₂, 3.4 OH and 3.4 NH per nm²; site 1; (*NH)₂(*O)SiF; bond to *O (a back bond)"}, {"series": "A molecule breaks one of a surface atom's bonds (the etchant: HF; the proton's relay: none; the surface: amorphous Si₂N₂O with 1.7 NH₂, 3.4 OH and 3.4 NH per nm²; the site: 1; the atom's end groups at first: F; the kind of bond: one to the solid; the earlier steps' gas: HF)", "what_changes": "the number of earlier steps on that atom, and where an atom has unlike bonds the one that breaks", "here": "0, (*NH)₂(*O)SiF, bond to *O (a back bond)"}], "method": {"slab": "The slab was cut from a glass that learned NEP potentials quenched from the melt, and that r²SCAN+rVV10 relaxed to zero stress. Its lower part is held, and the cut bonds there are capped with H. The learned PET-MAD-S 1.6 annealed both the glass and the slab's top, and r²SCAN+rVV10 then chose among several forms. For this record DFT relaxed all but the 43 held atoms of the slab's 114 (Si₃₅N₃₈H₂₃O₁₇F), in a periodic cell of 10.92 by 10.79 Å at 90° (1.18 nm²) that is 25 Å high. The cell's sides and the held atoms' places were set beforehand, with our DFT code, another plane-wave PAW code.", "dft": "Plane-wave PAW DFT in VASP 6.6.1, with a cutoff of 500 eV, the Γ point alone, Gaussian smearing of 0.01 eV and a dipole correction. Each gas is one molecule in a box, at the same cutoff. The PAW datasets are VASP's F_GW_new, H_GW, N_GW_new, O_GW_new and Si, whose projectors are applied in real space on slabs. Structures were converged on r²SCAN+rVV10's own forces, to 0.03 eV/Å unless a doubt says otherwise, by our optimiser, in which a learned potential only chooses the next point. Each energy is then a single point from a fresh start, with its total moment held at a whole number. Where a closed shell on a slab had orbitals that polarise easily, or a narrow gap, a start with opposed moments was tried too, and a triplet if that won, if the gap was narrow or, in r²SCAN+rVV10, if one atom had filled and empty levels close together. A molecule with a small gap was tried at other total moments. Other methods began from r²SCAN+rVV10's moments, and on a slab kept an open shell's total. The lowest state is given, and that search can miss a lower one. The values in HSE06-D3(BJ), rev-vdW-DF2 and RPBE are such single points on r²SCAN+rVV10's structures, and not those methods' own minima or saddles. RPBE has no dispersion term, so can put a state that dispersion binds, as it does a large adsorbed molecule, far too high. Short launches in RPBE start each run, seed its spins, and print the charges of r²SCAN+rVV10's orbitals, which they then hold still. Their energies and forces, of which VASP can warn, aren't used. HSE06's exact exchange is on VASP's coarser grid (PRECFOCK = Fast), which by an estimate puts about 1% of such cases off by 0.02 to 0.05 eV, or over 10% of a small value.", "search": "Paths were searched with the potential PET-MAD (PET-MAD-S 1.6, learned from r²SCAN without spin), with D3(BJ) added. From 1 choice of reacting atoms it relaxed 152 poses with the bonds half made, tried to climb from 2 of them to saddles, and drove the bonds from 16 other starts, and found 18 paths, repeats included. 3 of the lowest paths were then tried in DFT. The record gives one that runs downhill from the gas if there is one, and otherwise the lowest, preferring those without side reactions. Each saddle has a negative curvature in DFT, and was followed down on both sides. A lower path, or another reaction altogether, may exist. Any barrier between the gas and the path's start wasn't searched for in DFT. Beside those counts, a second search from 22 new starts, with another learned potential, offered DFT one further path. The path that is given came from it. The lowest product was also sought by a second search, from new starts. Adsorbed forms were then sought again, by 114 relaxations on PET-MAD, this time also keeping those in which a proton passes to a base. Some began on the nearby NH₂ groups, which was only tried for hydrogen halides. DFT relaxed 1 of the new forms, which gave the adsorbed complex.", "zero_point_terms": "They are harmonic, from the vibrations of 10 atoms at and around the reacting bonds, with all the others held. DFT's are from central differences of 0.03 Å, which soften the turning of an X–H, so that a free H₂'s or HF's reads up to about 200i cm⁻¹. "}, "known_errors": ["Where 17 saddles from the same search were set against experiments, mostly for small molecules on silicon and metals, r²SCAN+rVV10's energy from the gas was off by 0.38 eV on average (70% of their mean size), and too low in 16. Against seven measured activation energies of eliminations from silanes, halodisilanes and germanes in the gas, r²SCAN+rVV10 with zero-point terms was off by 0.18 eV on average (8%), and missed our mark on the changes between like reactions (0.28 eV off, or about 100% of their mean size). On those molecules ωB97M-V (7%) and CCSD(T) (5%) met our marks. The highest step of one atom's removal didn't predict the measured activation energies of eight whole etches of Si and SiO₂, and missed our mark. Three of those, all by halogens or their atoms, had a stage for which no path to a stable product was found, and the other five were off by 0.8 eV on average (about 80%). These checks, and any counts of repeated searches, are from calculations in our DFT code, another code. The quickest 26 of 28 steps that were searched afresh in both codes had the same sort of outcome, though in one a search found only a part of the path. Their r²SCAN+rVV10 barriers and other energies differed by a mean 0.018 eV (under 2%), and by at most 0.05 eV but for two reaction energies (0.13 and 0.28 eV), whose searches probably found different products. The other 2 weren't compared.", "In a random 44 steps with a whole barrier, a harder search from another seed moved that by a mean 0.04 eV (3%), and lowered no highest saddle by over 0.05 eV, but in two it found only a barrier 0.3 or 0.5 eV (5 or 48%) higher. Of eight with a partial or stray path, it lowered one by 1.05 eV (75% of those barriers' mean). Of 11 with no barrier, it gave a saddle in one. ", "Energies are electronic ones, extrapolated to no smearing, with no zero-point, thermal or entropy terms and no spin–orbit coupling. They hold for this slab and coverage, and the slab's size wasn't varied for this case.", "A lower adsorbed form may still lie nearby. "], "doubts": ["This is one patch of 1.2 nm² of one glass, whose sites differ from each other and from other patches'. Its top has tetrahedra that share an edge, which may be unusually reactive.", "Some of these results are doubtful; see the notes after them."], "reacting_bonds": {"mechanism_searched": "The reacting Si atom gains F, and the O atom from which it parts gains H.", "site_and_mechanism": "directly", "bonds_to_form": ["Si82–F115", "O69–H116"], "bonds_to_break": ["F115–H116", "Si82–O69"]}, "outcome": "One saddle was found on the path.", "values": [{"quantity": "barrier", "definition": "The energy of the saddle less that of the adsorbed complex. The path itself starts 0.58 eV above the latter, and no barrier between those two was calculated.", "eV": {"r²SCAN+rVV10": 1.84, "HSE06-D3(BJ)": 1.95, "rev-vdW-DF2": 1.79, "RPBE": 1.94}, "agreement": "The slab's 3 methods with dispersion span 0.16 eV, or 9% of r²SCAN+rVV10's value.", "zero_point_term_to_add_eV": {"r²SCAN+rVV10": -0.01}}, {"quantity": "saddle's energy from the gas", "definition": "The energy of the saddle less that of the reactants apart. It's negative where the saddle lies below the gas's level.", "eV": {"r²SCAN+rVV10": 0.85, "HSE06-D3(BJ)": 1.04, "rev-vdW-DF2": 0.86, "RPBE": 1.37}, "agreement": "The slab's 3 methods with dispersion agree on the sign, and span 0.19 eV, or 22% of r²SCAN+rVV10's value. RPBE, without dispersion, has the same sign as r²SCAN+rVV10.", "zero_point_term_to_add_eV": {"r²SCAN+rVV10": 0.04}}, {"quantity": "reverse barrier", "definition": "The energy of the saddle less that of the path's end.", "eV": {"r²SCAN+rVV10": 1.61, "HSE06-D3(BJ)": 1.65, "rev-vdW-DF2": 1.49, "RPBE": 1.77}, "agreement": "The slab's 3 methods with dispersion span 0.16 eV, or 10% of r²SCAN+rVV10's value.", "zero_point_term_to_add_eV": {"r²SCAN+rVV10": -0.04}}, {"quantity": "adsorption energy", "definition": "The energy of the adsorbed complex less that of the reactants apart. It's negative where the gas binds, before it reacts. Only places near the reacting sites were searched.", "eV": {"r²SCAN+rVV10": -0.99, "HSE06-D3(BJ)": -0.91, "rev-vdW-DF2": -0.93, "RPBE": -0.57}, "agreement": "The slab's 3 methods with dispersion agree on the sign, and span 0.08 eV, or 8% of r²SCAN+rVV10's value. RPBE, without dispersion, has the same sign as r²SCAN+rVV10.", "zero_point_term_to_add_eV": {"r²SCAN+rVV10": 0.05}}, {"quantity": "reaction energy", "definition": "The energy of the path's end less that of the reactants apart. It's negative where the step releases energy. The product is the minimum in which this path ends, and may not be the lowest.", "eV": {"r²SCAN+rVV10": -0.76, "HSE06-D3(BJ)": -0.61, "rev-vdW-DF2": -0.64, "RPBE": -0.4}, "agreement": "The slab's 3 methods with dispersion agree on the sign, and span 0.15 eV, or 20% of r²SCAN+rVV10's value. RPBE, without dispersion, has the same sign as r²SCAN+rVV10.", "zero_point_term_to_add_eV": {"r²SCAN+rVV10": 0.08}}, {"quantity": "reaction energy to the lowest product found", "definition": "The same equation's energy, to the lowest product of a separate search over sites and conformers, which a learned potential proposed and DFT relaxed. No path to that product was calculated. This case's series take this value. Its route or site: directly. In it O69 is bonded to H116 and Si64; Si82 is bonded to F115, F114, N81 and N85; F115 is bonded to Si82; H116 is bonded to O69.", "eV": {"r²SCAN+rVV10": -0.85, "HSE06-D3(BJ)": -0.71, "rev-vdW-DF2": -0.74, "RPBE": -0.55}, "agreement": "The slab's 3 methods with dispersion agree on the sign, and span 0.14 eV, or 16% of r²SCAN+rVV10's value. RPBE, without dispersion, has the same sign as r²SCAN+rVV10."}], "rate_constants": {"about": "log₁₀ of rates in s⁻¹ over one saddle at one site, by harmonic transition-state theory. Each takes its method's energies, and r²SCAN+rVV10's quantum vibrations of the atoms that the zero-point terms cover, with those under 50 cm⁻¹ raised to that. The spread is that of the methods with dispersion. It isn't the whole error, since tunnelling, other paths, anharmonic motion and the other atoms' entropy are left out. None is given where a barrier is too low for the theory, or from a molecule that the method binds by under 3kT. They haven't been checked against measurements, and aren't rates of growth or etching.", "tables": [{"of": "From the gas over the saddle. It's for a free site and an ideal gas at 1 Torr, and holds while adsorbed molecules mostly desorb again. None is given where they would mostly fill the site.", "rates": [{"celsius": 250, "log10_per_second": {"r²SCAN+rVV10": -5.8, "HSE06-D3(BJ)": -7.7, "rev-vdW-DF2": -5.8, "RPBE": -10.8}, "spread_in_decades": 1.9}, {"celsius": 600, "log10_per_second": {"r²SCAN+rVV10": -2.4, "HSE06-D3(BJ)": -3.5, "rev-vdW-DF2": -2.4, "RPBE": -5.4}, "spread_in_decades": 1.1}]}, {"of": "From the adsorbed complex over the saddle. The molecule can desorb instead, so this doesn't rank gases by how readily they react.", "rates": [{"celsius": 25, "log10_per_second": {"r²SCAN+rVV10": -18.3, "HSE06-D3(BJ)": -20.1, "rev-vdW-DF2": -17.3, "RPBE": -19.9}, "spread_in_decades": 2.8}, {"celsius": 250, "log10_per_second": {"r²SCAN+rVV10": -4.9, "HSE06-D3(BJ)": -5.9, "rev-vdW-DF2": -4.3, "RPBE": -5.8}, "spread_in_decades": 1.6}, {"celsius": 600, "log10_per_second": {"r²SCAN+rVV10": 2.3, "HSE06-D3(BJ)": 1.7, "rev-vdW-DF2": 2.6, "RPBE": 1.8}, "spread_in_decades": 0.9}]}, {"of": "Backwards from the path's end over the saddle.", "rates": [{"celsius": 25, "log10_per_second": {"r²SCAN+rVV10": -14.4, "HSE06-D3(BJ)": -15.2, "rev-vdW-DF2": -12.5, "RPBE": -17.1}, "spread_in_decades": 2.7}, {"celsius": 250, "log10_per_second": {"r²SCAN+rVV10": -3.1, "HSE06-D3(BJ)": -3.5, "rev-vdW-DF2": -2.0, "RPBE": -4.6}, "spread_in_decades": 1.5}, {"celsius": 600, "log10_per_second": {"r²SCAN+rVV10": 2.9, "HSE06-D3(BJ)": 2.6, "rev-vdW-DF2": 3.5, "RPBE": 2.0}, "spread_in_decades": 0.9}]}]}, "states": {"about": "All of these are r²SCAN+rVV10's, unless a key names another method. An atom's number is its place in the cell, and a bonded neighbour is any atom within about 1.3 times the sum of the covalent radii, which at a saddle can be a mere contact. Energies count from the surface before the step, with any arriving gas far away. An imaginary wavenumber is from DFT's curvature along a direction that the optimiser's model gave, so its size is roughly a lower limit. Stiff vibrations are the harmonic ones above 1300 cm⁻¹, of the atoms around the reacting bonds alone. A slab's gap and edges are those of the whole thin slab at its k-points, surface states and underside included, so they aren't the material's own. Where a molecule has no bound empty level, its LUMO is a state of its box. The dipole is the whole cell's, and is positive where its positive end is on top. Bader's charges are from VASP's smooth valence density, in basins that critic2 found, and in tests lay up to 0.23 e from those of our DFT code (about 6% of Si's, and 10% of H's). ", "in_order": [{"state": "the surface before the step", "is": "a minimum", "lengths_Å": {"Si82–O69": 1.64}, "stiff_vibrations_per_cm": [3520, 3564], "bonded_neighbours_Å": {"O69": "Si64 1.62, Si82 1.64", "Si82": "F114 1.59, O69 1.64, N85 1.69, N81 1.71"}, "bader_charges_e": {"O69": -1.63, "Si82": 3.19}, "gap_eV": {"r²SCAN+rVV10": 4.44, "HSE06-D3(BJ)": 5.19}, "band_edges_from_the_vacuum_eV": {"r²SCAN+rVV10": {"highest_filled": -5.53, "lowest_empty": -1.09}, "HSE06-D3(BJ)": {"highest_filled": -6.2, "lowest_empty": -1.01}}, "dipole_e_Å": -0.07, "angles_deg": {"Si82–O69–Si64": 124}}, {"state": "the arriving gas", "is": "a molecule of HF", "lengths_Å": {"F115–H116": 0.92}, "stiff_vibrations_per_cm": [4055], "bonded_neighbours_Å": {"F115": "H116 0.92", "H116": "F115 0.92"}, "bader_charges_e": {"F115": -0.77, "H116": 0.77}, "homo_lumo_gap_eV": {"r²SCAN+rVV10": 9.72, "HSE06-D3(BJ)": 10.73}}, {"state": "the adsorbed complex", "is": "a minimum off the path, the lowest that was found with the gas whole, which may lie at another site", "energy_eV": -0.99, "lengths_Å": {"F115–H116": 1.07, "H116–N111": 1.38, "F115–H110": 1.63}, "stiff_vibrations_per_cm": [1667, 3513, 3582], "bonded_neighbours_Å": {"H110": "O109 0.98", "N111": "H113 1.02, H112 1.02, Si84 1.76", "F115": "H116 1.07", "H116": "F115 1.07"}, "bader_charges_e": {"H110": 0.71, "N111": -1.57, "F115": -0.8, "H116": 0.68, "sum over the atoms from the gas": -0.12}, "gap_eV": {"r²SCAN+rVV10": 4.47, "HSE06-D3(BJ)": 5.27}, "dipole_e_Å": -0.22}, {"state": "the path's start", "is": "a minimum", "energy_eV": -0.41, "lengths_Å": {"Si82–F115": 3.06, "O69–H116": 2.6, "F115–H116": 0.94, "Si82–O69": 1.65}}, {"state": "the saddle", "is": "a saddle", "energy_eV": 0.85, "lengths_Å": {"Si82–F115": 2.0, "O69–H116": 1.07, "F115–H116": 1.37, "Si82–O69": 1.84}, "angles_deg": {"H116–F115–Si82": 72, "O69–Si82–F115": 71, "F115–H116–O69": 131, "Si82–O69–H116": 85}, "imaginary_wavenumber_per_cm": 421, "stiff_vibrations_per_cm": [1306, 2271, 3570, 3588], "bonded_neighbours_Å": {"O69": "H116 1.07, Si64 1.68, Si82 1.84", "Si82": "F114 1.59, F115 2.00, N85 1.68, N81 1.74, O69 1.84", "F115": "Si82 2.00", "H116": "O69 1.07"}, "bader_charges_e": {"O69": -1.56, "Si82": 3.19, "F115": -0.82, "H116": 0.69, "sum over the atoms from the gas": -0.13}, "gap_eV": {"r²SCAN+rVV10": 4.47, "HSE06-D3(BJ)": 5.26}, "dipole_e_Å": -0.28}, {"state": "the path's end", "is": "a minimum", "energy_eV": -0.76, "lengths_Å": {"Si82–F115": 1.59, "O69–H116": 0.97, "F115–H116": 3.76, "Si82–O69": 3.08}, "stiff_vibrations_per_cm": [3469, 3513, 3712], "bonded_neighbours_Å": {"O69": "H116 0.97, Si64 1.62", "Si82": "F115 1.59, F114 1.60, N81 1.69, N85 1.70", "F115": "Si82 1.59", "H116": "O69 0.97"}, "bader_charges_e": {"O69": -1.46, "Si82": 3.2, "F115": -0.85, "H116": 0.65, "sum over the atoms from the gas": -0.2}, "gap_eV": {"r²SCAN+rVV10": 4.46, "HSE06-D3(BJ)": 5.26}, "dipole_e_Å": -0.32}]}, "structures": {"about": "Positions in Å of the reacting groups and the atoms that hold them, with the vacuum along +z. The minima and saddles are r²SCAN+rVV10's. The slab is periodic in its plane, so two bonded atoms may be printed a cell apart.", "the path's start": "Si64 3.69 3.36 13.61; O69 3.21 4.81 14.15; N81 0.61 4.57 15.14; Si82 2.23 5.04 15.46; N85 2.33 6.69 15.79; F114 2.68 4.18 16.71; F115 5.14 5.51 16.28; H116 5.33 5.70 15.37", "the saddle": "Si64 3.70 3.29 13.58; O69 3.32 4.82 14.14; N81 0.76 4.58 15.10; Si82 2.33 5.07 15.68; N85 2.18 6.73 15.87; F114 2.43 4.03 16.87; F115 4.26 5.37 16.08; H116 4.14 5.17 14.73", "the path's end": "Si64 3.72 3.41 13.60; O69 3.40 4.96 13.90; N81 0.40 4.57 15.24; Si82 1.53 5.16 16.35; N85 2.20 6.66 15.90; F114 0.81 5.33 17.77; F115 2.64 4.08 16.67; H116 4.06 5.55 13.52"}, "notes_on_the_results": {"doubts": ["The path's start lies 0.58 eV above the adsorbed complex. No path up to it was converged, so a higher saddle may lie there."]}, "run_times": ["r²SCAN+rVV10 relaxation in VASP, with the learned potential PET-MAD choosing the steps (114 atoms): 455 s on 16 vCPUs (AMD EPYC).", "r²SCAN+rVV10 single point in VASP, after a rough start in RPBE, 14 runs (114 to 116 atoms): 171 to 314 s each on 32 vCPUs (AMD EPYC, Intel Xeon).", "search for the lowest product with the learned potential PET-MAD and D3(BJ) (116 atoms): 780 s on 16 vCPUs (AMD EPYC).", "search for the step's paths with the learned potential PET-MAD and D3(BJ) (116 atoms): 1,875 s on 16 vCPUs (AMD EPYC).", "starts for a second search with the learned potential PET-MAD and D3(BJ) (116 atoms): 346 s on 8 vCPUs (AMD EPYC).", "searches for saddles and their ends with a learned potential, and not DFT (116 atoms): 21 s on one shared H100.", "single points on a second search's paths with the learned potential PET-MAD and D3(BJ) (116 atoms): 71 s on 4 vCPUs (AMD EPYC).", "r²SCAN+rVV10 relaxation in VASP, with the learned potential PET-MAD choosing the steps, 11 runs (114 to 116 atoms): 173 to 429 s each on 32 vCPUs (AMD EPYC, Intel Xeon).", "r²SCAN+rVV10 relaxation of a molecule in VASP, with the learned potential PET-MAD choosing the steps (2 atoms): 112 s on 8 vCPUs (AMD EPYC).", "r²SCAN+rVV10 single point of a molecule in VASP, after a rough start in RPBE (2 atoms): 94 s on 8 vCPUs (AMD EPYC).", "r²SCAN+rVV10 search for saddles and their ends in VASP, with the learned potential PET-MAD choosing the steps (116 atoms): 2,771 s on 32 vCPUs (AMD EPYC).", "first guesses at the step's saddles with the learned potential PET-MAD and D3(BJ) (116 atoms): 515 s on 16 vCPUs (AMD EPYC).", "relaxations with a learned potential, and not DFT (116 atoms): 62 s on one shared H100.", "checks of the proposed structures with the learned potential PET-MAD and D3(BJ) (116 atoms): 34 s on 8 vCPUs (AMD EPYC).", "rev-vdW-DF2 single point in VASP, after a rough start in RPBE, 6 runs (114 to 116 atoms): 120 to 234 s each on 16 vCPUs (AMD EPYC, Intel Xeon).", "RPBE single point in VASP, after a rough start in RPBE, 6 runs (114 to 116 atoms): 108 to 243 s each on 16 vCPUs (AMD EPYC, Intel Xeon).", "HSE06-D3(BJ) single point in VASP, after a rough start in RPBE, 6 runs (114 to 116 atoms): 267 to 405 s each on 32 vCPUs (AMD EPYC, Intel Xeon).", "rev-vdW-DF2 single point of a molecule in VASP, after a rough start in RPBE (2 atoms): 34 s on 8 vCPUs (AMD EPYC).", "RPBE single point of a molecule in VASP, after a rough start in RPBE (2 atoms): 20 s on 8 vCPUs (AMD EPYC).", "HSE06-D3(BJ) single point of a molecule in VASP, after a rough start in RPBE (2 atoms): 30 s on 8 vCPUs (AMD EPYC).", "r²SCAN+rVV10 force constants by finite differences in VASP, 5 runs (114 to 116 atoms): 3,390 to 4,285 s each on 32 vCPUs (AMD EPYC, Intel Xeon).", "r²SCAN+rVV10 force constants by finite differences in VASP (2 atoms): 263 s on 8 vCPUs (AMD EPYC).", "search for adsorbed complexes with the learned potential PET-MAD and D3(BJ) (116 atoms): 620 s on 16 vCPUs (Intel Xeon)."]}